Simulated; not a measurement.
{"formula": "NaInTe2", "space_group": "I4/mcm", "property": "relaxed structure and ground state", "method": {"name": "SCAN", "program": "VASP 6.6.1", "in_general": "The crystal is relaxed with density functional theory in VASP, a plane-wave PAW code, using SCAN, a meta-GGA functional, with spin. DFT starts from a learned potential's guess (PET-MAD or PET-OMat) where that lies near the starting structure, and from the starting structure too where the guess goes far. A few collinear magnetic orders are tried wherever a moment survives, and the relaxation keeps the starting symmetry unless such an order lowers it. All this is at 0 K, for perfectly ordered crystals, without zero-point energy, spin–orbit coupling, a Hubbard U or long-range dispersion forces. VASP gives the energies, forces and stresses, and our own optimiser moves the atoms and the cell, with the stress corrected for the finite cutoff.", "caveats": ["Spin–orbit coupling, which is left out, may narrow this gap. In our tests on 257 tellurides, pooled over methods from PBE and r²SCAN to hybrids and G₀W₀, it took 0.2 eV off the gap in the median, and up to 0.6."]}, "values": {"volume_Å3_per_atom": 31.32, "density_g_per_cm3": 5.21, "formation_energy_eV_per_atom": -0.675, "band_gap_eV": 0.92, "least_direct_gap_eV": 1.1, "magnetic_order": "none"}, "structure": {"cell": {"a": 8.339, "c": 7.207}, "sites": [["Na", "4a", 0, 0, 0.25], ["In", "4b", 0, 0.5, 0.25], ["Te", "8h", 0.1842, 0.6842, 0]], "relaxed_in": "SCAN", "starting_structure": "a measured one from the Crystallography Open Database", "before_relaxation": {"space_group": "I4/mcm", "cell": {"a": 8.33, "c": 7.27}, "sites": [["Na", "4a", 0, 0, 0.25], ["In", "4b", 0, 0.5, 0.25], ["Te", "8h", 0.18, 0.68, 0]]}}, "measured": ["Measured at an unlisted temperature: a = 8.330 Å and c = 7.270 Å (Zeitschrift für Naturforschung B 27, 1308, 1972; COD 7222839). The relaxed volume is 0.7% smaller. In the measured cell, the relaxed fractional coordinates put every atom within 0.05 Å of its measured place."], "notes_on_the_results": {"notes": ["Relaxed NaInTe₂: space group I4/mcm, 8 atoms in the primitive cell, 31.32 Å³ per atom, 5.21 g/cm³", "Neighbours: Na has 8 Te at 3.54 Å. In has 4 Te at 2.82 Å [InTe₄ tetrahedron, angles 101 to 114°]. Te has 2 In at 2.82 Å (79° apart) and 4 Na at 3.54 Å. The shortest Na–Na distance is 3.60 Å and In–In 3.60 Å.", "Formation energy: −0.675 eV per atom, from bcc Na (space group Im-3m), tetragonal In (space group I4/mmm) and trigonal Te (space group P3_121).", "Magnetism: no moments survive from a start with parallel spins.", "Band gap (SCAN): 0.92 eV, indirect, from a point near k = (0.22, 0.22, 0) to the zone-boundary point k = (1, 0, 0). The least direct gap is 1.10 eV, at the zone-boundary point k = (1, 0, 0). Spin–orbit coupling, which is left out, may narrow this gap. In our tests on 257 tellurides, pooled over methods from PBE and r²SCAN to hybrids and G₀W₀, it took 0.2 eV off the gap in the median, and up to 0.6. Here k is in the reciprocal axes of the conventional cell."]}, "run_times": {"this_calculation": ["VASP, SCAN single point (8 atoms, 3×3×3 k-mesh, spin-polarised, light settings): 1.8 min on 4 vCPUs (AMD EPYC).", "The learned potential PET-OMat, finite-difference Hessian to precondition DFT's relaxation, 2 runs (8 atoms): 7 s each on 4 vCPUs.", "VASP, SCAN relaxation, 2 runs (8 atoms): 3.4 min (72 k-points, 3 steps) and 6.1 min (3×3×3 k-mesh, 4 steps) on 16 vCPUs.", "VASP, SCAN single point with band energies (8 atoms, 32 k-points, bands at 56 k-points): 6.0 min on 4 vCPUs (AMD EPYC).", "Together these used 3.1 vCPU-hours."]}}